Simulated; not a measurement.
{"formula": "Sc3NiPd2", "space_group": "P-3m1", "property": "orbital make-up of the electronic states", "method": {"name": "r²SCAN, with Löwdin's projections of the states", "program": "our DFT code", "known_error": "In our tests on 61 crystals, our DFT code and VASP agreed within 0.05 eV on a centre and 1 point on a share nine times in ten, but another choice of orbitals often changes a share by 10 to 60% of itself, and typically moves a centre by 0.1 eV, or by 0.3 for an early metal's d and 0.7 for a metal's p."}, "notes": ["Our DFT code projects the states on free atoms' orbitals, made orthogonal by Löwdin's method, and our own script averages over energy, so counts and shares are approximate.", "A shell's centre is the mean energy of the middle 80% of its filled states, over all its element's atoms, and its marks are the means around their 10% and 90% points. Its count includes its share of the bonds, so a formally empty shell has one too.", "Energies are from the Fermi level, and states are counted down to −12 eV, or −17 for Sc 3d. A shell may have gaps between its marks, so its centre is a mean and needn't be a level. Weight in a distant band can pull a mark far out, and the centre too.", "Densities of states are of both spins, and are converged to about 5%, except beside narrow peaks and in dips. Those at the Fermi level are averaged over about 0.1 eV, so beside a steep edge they take in its tail.", "The rest of the states lies in shells that aren't named, such as most elements' outer s, or in no orbital, as between the atoms. Most metals' empty p shells aren't projected on, so their neighbours' counts and shares take in part of that weight.", "The d shell of Sc is wide enough to take in part of the neighbours' states, so its weight in the filled states and at the Fermi level can be too high."], "caution": "The crystal's structure or ground state is in some doubt; see the notes after the results.", "values": {"filled_shells": {"Sc 3d": {"electrons_per_atom": 1.8, "centre_eV": -2.36, "lower_mark_eV": -4.4, "upper_mark_eV": -0.3}, "Ni 3d": {"electrons_per_atom": 8.9, "centre_eV": -1.92, "lower_mark_eV": -2.7, "upper_mark_eV": -1.2}, "Pd 4d": {"electrons_per_atom": 9.3, "centre_eV": -3.84, "lower_mark_eV": -4.6, "upper_mark_eV": -2.6}}, "states_at_the_fermi_level_per_eV_per_atom": 0.62, "mean_states_per_eV_per_atom_in_ranges_from_the_fermi_level": {"−1.5 to 0 eV": 0.54, "−0.3 to 0 eV": 0.58, "0 to 0.3 eV": 0.69, "0 to 1.5 eV": 1.05}, "shares_at_the_fermi_level_percent": {"Sc 3d": 49, "Ni 3d": 13, "Pd 4d": 10, "the rest": 28}, "states_at_the_fermi_level_per_eV_per_atom_of_its_element": {"Sc 3d": 0.6, "Ni 3d": 0.48, "Pd 4d": 0.18}}, "structure": {"cell": {"a": 4.597, "c": 11.258}, "sites": [["Sc", "2c", 0, 0, 0.2444], ["Sc", "2d", "1/3", "2/3", 0.0823], ["Sc", "2d", "1/3", "2/3", 0.5886], ["Ni", "2d", "1/3", "2/3", 0.8336], ["Pd", "1a", 0, 0, 0], ["Pd", "1b", 0, 0, 0.5], ["Pd", "2d", "1/3", "2/3", 0.3313]], "relaxed_in": "r²SCAN", "starting_structure": "a calculated one from the Alexandria database"}, "ground_state": {"method": "r²SCAN", "program": "our DFT code", "energy_above_hull_meV_per_atom": 14, "magnetic_order": "none"}, "notes_on_the_results": {"notes": ["Within 1.5 eV of the Fermi level the density of states, per eV and atom and averaged over about 0.1 eV, is highest (1.99) at +1.15 eV. It stays above half of that from +0.73 to +1.33 eV. Within 1.5 eV of the Fermi level it is lowest (0.44) at −1.10 eV.", "The remaining notes are on the crystal's structure and ground state.", "Another structure of this formula, one from Alexandria in space group P4/mmm, lies 9 meV per atom below the crystal."]}, "run_times": {"this_property": ["Our DFT code, r²SCAN single point with density of states (12 atoms, 324 k-points, 1,734-point k-mesh for the density of states): 55 s on 16 vCPUs (Intel Xeon)."]}}